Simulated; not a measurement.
{"formula": "MoCoRu2", "space_group": "P4/mmm", "property": "Mössbauer parameters", "of": {"nucleus": "99Ru"}, "method": {"name": "r²SCAN", "program": "dft", "known_error": "In our tests its isomer shifts missed 11 measured ones by 0.06 mm/s on average, of a range of 1.9."}, "notes": ["The parameters are for atoms at rest. Velocities are for the γ ray of 89.4 keV. The coupling is eQVzz, for the excited level's tabulated quadrupole moment Q of +231 mb (Stone, IAEA, INDC(NDS)-0833, 2021).", "The hyperfine field rests on the calculated magnetic order, leaves out its orbital and dipolar parts, which can be as large, and isn't given as a value. In our tests on two oxides, with parallel spins, it was 0.9 and 2.9 times the measured one.", "The isomer shift is against Ru metal, from the density at the nucleus by a straight line that is fitted to the measured shifts of 11 sites. Four of those are complex ions, which we calculated in salts of our own choice. We haven't compared this nucleus's calculated couplings with measured ones.", "The gradients are those of the magnetic state, whose order, uneven filling of the orbitals or slight distortion can give a site a gradient or an asymmetry that the structure's symmetry forbids.", "A range runs over a site's atoms, which the magnetic state makes differ.", "The remaining notes are on the crystal's structure and ground state.", "r²SCAN puts the magnetic metals Cr, Fe and Co too low in energy beside many of their compounds, so one that has been made can seem unstable, most of all where that element is among its competing phases.", "r²SCAN can give a metal moments that are too large, or that the real one lacks, and can choose the wrong order."], "caution": "Some of these results are doubtful; see the notes after them.", "values": {"sites": {"Ru": {"isomer_shift_mm_per_s": 0.07, "quadrupole_coupling_mm_per_s": {"from": 0.15, "to": 0.17}, "Vzz_1e21_V_per_m2": {"from": 1.92, "to": 2.19}, "asymmetry": {"from": 0.38, "to": 0.68}, "Vzz_axis": "along c", "contact_hyperfine_field_T": null}}}, "structure": {"cell": {"a": 3.778, "c": 3.717}, "sites": [["Mo", "1a", 0, 0, 0], ["Co", "1c", 0.5, 0.5, 0], ["Ru", "2e", 0, 0.5, 0.5]], "relaxed_in": "r²SCAN", "starting_structure": "a calculated one from the Alexandria database"}, "ground_state": {"method": "r²SCAN", "program": "dft", "energy_above_hull_meV_per_atom": 109, "magnetic_order": "antiferromagnetic"}, "notes_on_the_results": {"notes": ["At Ru, a coarser mesh of k-points changes the quadrupole coupling by 0.01 mm/s.", "At Ru the calculation gives a contact hyperfine field of size 0.0 to 5.1 T.", "By Löwdin's projections, Ru's d orbitals hold 7.28 electrons, and dxy + dx²−y² − (dxz + dyz)/2 − dz² is −0.03, with z along the axis of Vzz. These counts move charge from anions to cations, so they compare only between sites with like neighbours, and to about 0.03 electron. A positive imbalance makes Vzz more positive, but uneven p orbitals, which aren't counted, often outweigh it.", "The remaining notes are on the crystal's structure and ground state.", "In its magnetic order, a distortion strains the crystal by up to 0.7%, which is averaged out in the structure that is given."]}, "run_times": {"this_property": ["r²SCAN single point with electric field gradients, 2 runs (8 atoms, spin-polarised): 43 s (1,764 k-points) and 75 s (3,808 k-points) on 16 vCPUs (AMD EPYC).", "r²SCAN single point (8 atoms, 2,000 k-points, spin-polarised): 48 s on 16 vCPUs (AMD EPYC).", "Together these used 44 vCPU-minutes."]}}